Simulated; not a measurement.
{"formula": "Rb4CaU3O12", "space_group": "Im-3m", "property": "Bader charges", "method": {"name": "r²SCAN, with Bader's analysis of the density", "program": "our DFT code", "known_error": "In our tests on over 100 crystals, our DFT code's and VASP's mean charges of an element differed by 0.01 e in the median, and by about 0.3 e at most, in perchlorates, where our DFT code's match a calculation with all the electrons."}, "notes": ["A Bader charge is not an oxidation state: in a salt it's usually smaller, and in an alloy it also counts how the atoms share the space.", "Our own script averages the atoms' charges, and gives any maximum of the density on a bond between two like atoms of a non-metal or metalloid to those atoms.", "The values leave out spin–orbit coupling.", "The remaining notes are on the crystal's structure and ground state.", "Where empty 5f levels set the gap, that in r²SCAN can be far narrower than a hybrid functional's, and we haven't tested it against measurement.", "With spin–orbit coupling a gap in r²SCAN is usually too narrow, so it needn't be nearer the real one than the gap without."], "structure": {"cell": {"a": 8.678}, "sites": [["Rb", "8c", 0.25, 0.25, 0.25], ["Ca", "2a", 0, 0, 0], ["U", "6b", 0, 0.5, 0.5], ["O", "12d", 0.25, 0, 0.5], ["O", "12e", 0.2753, 0, 0]], "relaxed_in": "r²SCAN", "starting_structure": "a calculated one from the Alexandria database"}, "values": {"mean_charges_e": {"Rb": 0.85, "Ca": 1.64, "U": 2.98, "O": -1.16}, "mean_basin_volumes_Å3": {"Rb": 22.7, "Ca": 12.3, "U": 14.2, "O": 15.1}}, "ground_state": {"method": "r²SCAN", "program": "our DFT code", "energy_above_hull_meV_per_atom": 0, "magnetic_order": "none"}, "run_times": {"this_property": ["Our DFT code, r²SCAN single point with Bader charges (20 atoms, 5×5×5 k-mesh): 34 s on 4 vCPUs (Intel Xeon)."]}}